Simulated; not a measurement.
{"formula": "In2S3", "space_group": "I4_1/amd", "property": "point defect", "of": {"defect": "Sn on In's site", "site": ["In", "8c", 0, 0, 0]}, "method": {"name": "r²SCAN supercell at one k-point, searched from several starting structures in PBEsol, corrected for its size, and set against HSE06's band edges", "program": "VASP 6.6.1, with our DFT code for the band edges and the permittivity, and pydefect 0.10.1 for the correction", "known_error": "Twenty donors' levels were 0.15 eV from measured ones on average, but the seven deeper than 0.1 eV were 0.4 off and the worst 1.4; formation energies were 0.5 eV off for Schottky and Frenkel pairs, nearly all in halides, and a like calculation of neutral oxygen vacancies was 0.8 eV off."}, "notes": ["Only the nearest neighbours are listed, so longer bonds may be left out.", "The remaining notes are on the crystal's structure and ground state.", "The gap in r²SCAN is typically 20 to 30% too narrow, by our tests."], "caution": "Some of these results are doubtful; see the notes after them.", "values": {"host_band_gap_eV": 1.87, "stable_charges": [1, 0], "further_charges_may_be_stable": true, "transition_levels": [{"charges": "+1/0", "above_valence_band_eV": null, "below_conduction_band_eV": null}], "formation_energy_with_fermi_level_at_valence_band_top_eV": {"+1": -1.28, "0": null, "-1": 2.76}, "formation_energy_with_fermi_level_in_mid_gap_eV": -0.35, "growth_for_these_energies": {"favours_the_defect": "most", "chemical_potentials_from_elements_at_0_K_eV": {"Sn": -0.47, "In": -1.16}, "in_equilibrium_with": ["solid Sn₂S₃ from the Materials Project"]}, "unpaired_electrons": {"+1": 0, "0": 1}}, "structure": {"origin_choice": 2, "cell": {"a": 7.678, "c": 32.653}, "sites": [["In", "8c", 0, 0, 0], ["In", "8e", 0, 0.25, 0.2045], ["In", "16h", 0, 0.018, 0.6679], ["S", "16h", 0, 0.0066, 0.7493], ["S", "16h", 0, 0.0118, 0.0778], ["S", "16h", 0, 0.0217, 0.4129]], "relaxed_in": "r²SCAN", "starting_structure": "a measured one from the Crystallography Open Database"}, "ground_state": {"method": "r²SCAN", "program": "our DFT code", "energy_above_hull_meV_per_atom": 0, "magnetic_order": "none"}, "notes_on_the_results": {"notes": ["Charges from +1 to −1 were calculated, in a supercell of 80 atoms whose images lie 10.9 Å apart. There, at one mean-value k-point, away from Γ, VASP relaxed 14 defect structures with PBEsol, and then, with r²SCAN, the best at each charge that the defect held. A relaxation stops, often at its first step in the second functional, once it is predicted to gain under 4 meV more in the first or 8 meV in the second, and that gain is counted. One that runs out of steps may have up to 50 meV left. The size correction (after Kumagai and Oba) uses a static permittivity of 12.2 to 12.8 by axis. Of three sites it is on the one that is lowest at a charge of +1, by 0.05 and 0.33 eV in PBEsol. Its other charges were started only there, and on another site its levels may differ.", "Aligned by the mean electrostatic potential, HSE06's valence-band top lies 0.39 eV below r²SCAN's, and its conduction-band bottom 0.08 eV above r²SCAN's, whose gap is 1.40 eV with the supercell's settings. Unless it is said below, a deep level stays put while those edges move, so its depth changes by that edge's shift.", "It isn't known whether the defect can turn negative.", "At a charge of +1, it has 6 S at 2.49 to 2.63 Å, where In had 6 S at 2.54 to 2.68 Å. At a charge of 0 the defect has the localised electron. 35% of its orbital is on one Sn, with 51% in all on six S nearby. The Sn's 6 bonds to S, of 2.49 to 2.63 Å, lengthen by between 0.08 and 0.15 Å.", "The following capture's numbers are only for information, and aren't settled, since the energy of one of its two charges isn't. At a charge of 0 the defect can capture a hole from the valence-band top, which frees 1.68 eV. The atoms then move, by 2.1 amu^½ Å in mass-weighted distance, and give 0.56 eV to phonons, so the emission peaks at 1.12 eV. Of that relaxation, 0.12 eV is the correction for the cell's size, mostly for the ions' polarisation beyond it. The motion and its forces are only those within the cell. By the forces that set off that motion, the phonons' mean energy is 32 meV, and so the Huang–Rhys factor is 17. That makes the band 0.31 eV wide at half its height in the cold, and 0.42 eV at 300 K. The two states' parabolas cross 0.57 eV up, which is the classical barrier to capture without light. Any error in HSE06's gap passes into these energies.", "At a charge of 0 the electron is loosely trapped. In our tests such ones came out up to 1.1 eV deeper than in HSE06, so that charge's energy and levels aren't settled.", "These numbers aren't settled, and are only for information. With the Fermi level at the valence-band top, the formation energy came out at 0.40 eV at a charge of 0. A localised carrier's energy is from an orbital of the distorted cell without it, and moves with its band edge from r²SCAN to HSE06. Counted from the valence-band top, the runs put the level (+1/0) at 1.68 eV.", "With the Fermi level less than 1.28 eV above the valence-band top its energy is below zero, so it would form until it had pushed the Fermi level back."]}, "run_times": {"this_property": ["Our DFT code, r²SCAN single point (40 atoms, 9 k-points): 25 s on 4 vCPUs (Intel Xeon Platinum 8259CL).", "Our DFT code, HSE06 single point with band energies (40 atoms, 9 k-points, bands at 1 k-point): 75 s on 32 vCPUs (AMD EPYC).", "Our DFT code, r²SCAN single point with band energies (40 atoms, 25 k-points, bands at 4 k-points): 55 s on 4 vCPUs (Intel Xeon Platinum 8259CL).", "Our DFT code, r²SCAN DFPT Γ-point phonons, permittivity and Born charges with their ground state (40 atoms, 25 k-points, further k-points of its own for the field's response): 10 s on one H100 GPU.", "pydefect, finite-size charge corrections, 19 runs: 2 to 5 s each on 4 vCPUs (AMD EPYC), summing to 61 s.", "Its runs, timed or not, include those on the perfect crystal, and any on an element, but not those behind its hull of competing phases."]}}